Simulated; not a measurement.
{"formula": "Fe3Rh3Pt2", "space_group": "Pmmm", "property": "Bader charges", "method": {"name": "r²SCAN, with Bader's analysis of the density", "program": "our DFT code", "known_error": "In our tests on over 100 crystals, our DFT code's and VASP's mean charges of an element differed by 0.01 e in the median, and by about 0.3 e at most, in perchlorates, where our DFT code's match a calculation with all the electrons."}, "notes": ["Sites are numbered by element in the order of the structure's list, and are given only where an element's atoms differ by 0.05 e or more.", "A Bader charge is not an oxidation state: in a salt it's usually smaller, and in an alloy it also counts how the atoms share the space.", "Our own script averages the atoms' charges, and gives any maximum of the density on a bond between two like atoms of a non-metal or metalloid to those atoms.", "Electrons between the atoms, as in an electride, count as an atom's unless the density has a maximum there.", "The values leave out spin–orbit coupling.", "The remaining notes are on the crystal's structure and ground state.", "r²SCAN puts the magnetic metals Cr, Fe and Co too low in energy beside many of their compounds, so one that has been made can seem unstable, most of all where that element is among its competing phases.", "r²SCAN can give a metal moments that are too large, or that the real one lacks, and can choose the wrong order."], "caution": "The crystal's structure or ground state is in some doubt; see the notes after the results.", "values": {"mean_charges_e": {"Fe": 0.78, "Rh": -0.25, "Pt": -0.79}, "charges_of_unlike_sites_e": {"Fe1": 0.77, "Fe2": 0.86, "Fe3": 0.71, "Rh1": -0.12, "Rh2": -0.32}, "mean_basin_volumes_Å3": {"Fe": 9.9, "Rh": 14.9, "Pt": 17.5}}, "structure": {"cell": {"a": 3.859, "b": 3.873, "c": 7.326}, "sites": [["Fe", "1a", 0, 0, 0], ["Fe", "1c", 0, 0, 0.5], ["Fe", "1f", 0.5, 0.5, 0], ["Rh", "1h", 0.5, 0.5, 0.5], ["Rh", "2s", 0.5, 0, 0.2398], ["Pt", "2r", 0, 0.5, 0.2431]], "relaxed_in": "r²SCAN", "starting_structure": "a calculated one from the Alexandria database"}, "ground_state": {"method": "r²SCAN", "program": "our DFT code", "energy_above_hull_meV_per_atom": 41, "magnetic_order": "ferrimagnetic"}, "notes_on_the_results": {"notes": ["The remaining notes are on the crystal's structure and ground state.", "Against the structure on which the magnetic orders were first compared, the lowest one's relaxation strains the crystal by up to 2.0% and shifts atoms by up to 0.04 Å."]}, "run_times": {"this_property": ["Our DFT code, r²SCAN single point with Bader charges (8 atoms, 810 k-points, spin-polarised): 33 s on 16 vCPUs (AMD EPYC)."]}}